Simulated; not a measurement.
{"formula": "Cu2CdGeTe4", "space_group": "I-42m", "property": "point defect", "of": {"defect": "Al on Ge's site"}, "method": {"name": "HSE06 supercell at one k-point, with the atoms held where r²SCAN+rVV10 left them after a search in PBEsol, and corrected for its size", "program": "VASP 6.6.1, with our DFT code for the band gap and the permittivities, and pydefect 0.10.1 for the correction", "known_error": "Only two deep acceptors' levels were checked, which were 0.06 and 0.13 eV deeper than measured."}, "notes": ["Only the nearest neighbours are listed, so longer bonds may be left out.", "A shallow level's depth isn't the hybrid's own, since the model takes its mass and permittivity from the study in r²SCAN.", "The remaining notes are on the crystal's structure and ground state.", "r²SCAN+rVV10 puts Cu's and Ag's filled d levels too high, so such a compound's gap is typically 0.6 to 1.1 eV too narrow, and can close.", "With spin–orbit coupling a gap in r²SCAN+rVV10 is usually too narrow, so it needn't be nearer the real one than the gap without."], "caution": "Some of these results are doubtful; see the notes after them.", "values": {"host_band_gap_eV": 0.68, "stable_charges": [0, -1], "transition_levels": [{"charges": "0/-1", "above_valence_band_eV": 0.04, "below_conduction_band_eV": 0.65, "kind": "shallow acceptor"}]}, "structure": {"cell": {"a": 6.151, "c": 11.914}, "sites": [["Cu", "4d", 0, 0.5, 0.25], ["Cd", "2a", 0, 0, 0], ["Ge", "2b", 0, 0, 0.5], ["Te", "8i", 0.2359, 0.2359, 0.3623]], "relaxed_in": "r²SCAN+rVV10", "starting_structure": "a calculated one from the Materials Project"}, "ground_state": {"method": "r²SCAN+rVV10", "program": "our DFT code", "energy_above_hull_meV_per_atom": 13, "magnetic_order": "none"}, "notes_on_the_results": {"notes": ["Charges from +1 to −1 were calculated, in a supercell of 48 atoms whose images lie 11.4 Å apart. There, at one mean-value k-point, away from Γ, VASP relaxed six defect structures with PBEsol, and then, with r²SCAN+rVV10, the best at each charge that the defect held. A relaxation stops, often at its first step in the second functional, once it is predicted to gain under 4 meV more in the first or 8 meV in the second, and that gain is counted. One that runs out of steps may have up to 50 meV left. The size correction (after Kumagai and Oba) uses a static permittivity of 13.0 to 13.9 by axis, from our DFT code's perturbation theory with r²SCAN. That functional gives this crystal a direct gap of only 0.22 eV, so the permittivity is a rough one, from a coarse k-mesh that avoids the points of high symmetry.", "VASP then ran HSE06 on two of the defect's structures and on the perfect cell, with the atoms held. Those are the states that were stable in r²SCAN or might become so, and the hybrid hasn't tested any other charge. The valence-band top is the perfect cell's highest level, moved by r²SCAN's step from its k-point to the true top, and the gap of 0.7 eV is HSE06's by our DFT code. Spin–orbit coupling is left out, and may narrow that gap by up to a few tenths of an eV.", "As the Fermi level rises through the gap, the defect's charge goes from 0 to −1. (0/−1) is shallow: no deeper state of its hole was found, and a hydrogen-like model with a calculated band mass of 0.49 free-electron masses binds it by roughly 0.037 eV. No positive state was found to be stable in the gap.", "Counting from the valence-band top, the study from r²SCAN+rVV10's energies, in the same gap, has (0/−1) shallow, about 0.037 eV from the valence-band top by a hydrogen-like model.", "At a charge of −1, it has 4 Te at 2.61 Å, where Ge had 4 Te at 2.63 Å.", "In HSE06 some of the charge is in a band at a charge of 0, so that state is left out.", "These further numbers aren't settled. A state at a charge of 0 isn't counted, since some of the charge is in a band. If it is counted, then by HSE06's own states, at 0 and −1, (0/−1) lies 0.11 eV above the valence-band top. The energy of so spread a hole depends on the cell. At its one k-point, the perfect crystal's highest filled level lies 0.14 eV below the valence-band top, and the hole gains up to 0.10 eV by exchange with itself."]}, "run_times": {"this_property": ["Our DFT code, r²SCAN single point, 2 runs (8 atoms): 18 s (75 k-points) and 19 s (200 k-points) on 4 vCPUs (Intel Xeon).", "Our DFT code, r²SCAN single point with band energies, 5 runs (8 atoms): from 10 s (5×5×5 k-mesh, bands at 7 k-points) to 24 s (75 k-points, bands at 4 k-points) on 4 vCPUs, summing to 88 s.", "Our DFT code, HSE06 single point with band energies, 2 runs (8 atoms, 75 k-points): 49 s (bands at 3 k-points) and 61 s (bands at 1 k-point) on 16 vCPUs.", "Our DFT code, HSE06 single point (8 atoms, 75 k-points): 29 s on 16 vCPUs (AMD EPYC).", "Our DFT code, r²SCAN DFPT permittivity and Born charges with their ground state (8 atoms, 32 k-points): 5.6 min on 4 vCPUs (AMD EPYC 9R45).", "Our DFT code, r²SCAN DFPT Γ-point phonons with their ground state (8 atoms, 32 k-points): 66 min on 4 vCPUs (AMD EPYC 7R43).", "pydefect, finite-size charge corrections, 6 runs: 2 to 3 s each on 4 vCPUs, summing to 13 s.", "Its runs, timed or not, include those on the perfect crystal, and the semilocal search for the defect's structures."]}}